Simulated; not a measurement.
{"material": "amorphous Al₀.₉Ga₀.₁O₁.₀₉N₀.₂₇ on GaN", "family": "amorphous insulators on GaN and silicon carbide", "design": {"channel": "GaN", "host": "Al", "guest": "Ga", "share": 0.1, "nitrogen": 0.2}, "what": "one periodic stack of amorphous Al₀.₉Ga₀.₁O₁.₀₉N₀.₂₇ and GaN(0001), with two interfaces", "formula": "Al51Ga126H18N137O69", "method": "Quenched from the melt with the learned potential PET-MAD, and partly relaxed in r²SCAN with the channel's inner planes held. The barriers use this stack's line-up, HSE06 edges for the channel, and dielectric-dependent PBE0 edges for the vibrating glass. The channel is two mirrored halves, whose backs are capped with hydrogen and face each other across a gap.", "check_against_measurements": {"summary": "Barriers for holes were compared with 18 photoemission values from three groups, mostly of simple oxides on GaN. A change of insulator within one group's values was 0.63 eV off, against 1.03 eV for predicting no change, but among the metal oxides alone it was hardly better than predicting no change. Barriers for electrons failed the same check (1.6 eV off, no better than no change), and oxynitrides, the interface's own dipole and the other properties are unchecked.", "properties": {"barrier for holes": {"bar": "missed, with an error in a change of 0.63 eV, where 0.5 was allowed and predicting no change gives 1.03", "least_change_taken_as_resolved": "0.65 eV"}}, "failed": {"barrier for electrons": "an error in a change of 1.63 eV, against a bar of 0.50 and 1.60 for predicting no change"}}, "known_limit": "Against 12 measured cases on GaN and SiC, ten of this method's conduction edges were within about 0.8 eV, as often high as low. MgO's was about 3 eV too low, and that of an oxide of Al and Ti 1.5 eV too high. So a change in the barrier for electrons between insulators was no better than predicting none.", "caveats": ["By our own rule, a cell is partly crystallised if its cations' strongest Bragg peak is over half a perfect crystal's. Glassy ones have 0.15 to 0.4 of it, and some lie between.", "The hybrid's gaps of these glasses can miss those of real films by about 2 eV either way. Silica's is 9.9 eV against a measured 8.9 (Afanas'ev and Stesmans, 2000), and MgO's barriers on GaN are 2.3 eV for holes and 0.1 for electrons, against a measured 1.2 and 2.8 (Supardan and colleagues, 2019)."], "against_photoemission": "This very pair wasn't compared. In the check's Al₂O₃ on GaN, the insulator's conduction edge over the channel's valence edge is 0.13 eV above the median of 3 series of measurements (whose values span 0.8 eV), and the barrier for holes is within 0.1 eV of the median of 2 series of measurements (whose values span 0.8 eV). Nitrogen moves the valence edge, and this design may miss by another amount.", "quench_ps": 13.8, "partly_crystallised": false, "strongest_bragg_peak_of_the_cations": 0.257, "barriers_ev": {"electrons": 2.534, "holes": 0.063}, "r2scan_gap_at_one_k_point_ev": 0.68, "largest_force_left_ev_angstrom": 0.086, "structure_from_learned_potential": {"lattice_angstrom": [[9.567, 5.524, 0.0], [-9.567, 5.524, 0.0], [0.0, 0.0, 48.348]], "sites_fractional": [["Ga", 0.9996, 0.4992, 0.5776], ["Ga", 0.1654, 0.8341, 0.5785], ["Ga", 0.0015, 0.0012, 0.5816], ["Ga", 0.1671, 0.3348, 0.5793], ["Ga", 0.3308, 0.6691, 0.5799], ["Ga", 0.3267, 0.1668, 0.5838], ["Ga", 0.5016, 0.5036, 0.5808], ["Ga", 0.6659, 0.8395, 0.5828], ["Ga", 0.4977, 0.0041, 0.5774], ["Ga", 0.661, 0.3295, 0.5799], ["Ga", 0.8337, 0.669, 0.5728], ["Ga", 0.8338, 0.1674, 0.581], ["N", 0.1651, 0.6672, 0.566], ["N", 0.3295, 0.0042, 0.5667], ["N", 0.1662, 0.1678, 0.5671], ["N", 0.3356, 0.5049, 0.5667], ["N", 0.4992, 0.8351, 0.5671], ["N", 0.496, 0.3334, 0.5683], ["N", 0.6675, 0.6729, 0.5678], ["N", 0.8334, 0.9997, 0.5683], ["N", 0.6674, 0.1681, 0.566], ["N", 0.8285, 0.4979, 0.5669], ["N", 0.9995, 0.8337, 0.5655], ["N", 0.0006, 0.3335, 0.5662], ["Ga", 0.1674, 0.6671, 0.5259], ["Ga", 0.3329, 0.0016, 0.5265], ["Ga", 0.1673, 0.1668, 0.527], ["Ga", 0.3333, 0.5005, 0.5266], ["Ga", 0.5, 0.8332, 0.5266], ["Ga", 0.4983, 0.3325, 0.5273], ["Ga", 0.6645, 0.6677, 0.5262], ["Ga", 0.8335, 0.9999, 0.5275], ["Ga", 0.6676, 0.1669, 0.5262], ["Ga", 0.8325, 0.4981, 0.5255], ["Ga", 0.0017, 0.8354, 0.5253], ["Ga", 0.0002, 0.3323, 0.5262], ["N", 0.0, 0.5, 0.5134], ["N", 0.1667, 0.8333, 0.5134], ["N", 0.0, 0.0, 0.5134], ["N", 0.1667, 0.3333, 0.5134], ["N", 0.3333, 0.6667, 0.5134], ["N", 0.3333, 0.1667, 0.5134], ["N", 0.5, 0.5, 0.5134], ["N", 0.6667, 0.8333, 0.5134], ["N", 0.5, 0.0, 0.5134], ["N", 0.6667, 0.3333, 0.5134], ["N", 0.8333, 0.6667, 0.5134], ["N", 0.8333, 0.1667, 0.5134], ["Ga", 0.0, 0.5, 0.4729], ["Ga", 0.1667, 0.8333, 0.4729], ["Ga", 0.0, 0.0, 0.4729], ["Ga", 0.1667, 0.3333, 0.4729], ["Ga", 0.3333, 0.6667, 0.4729], ["Ga", 0.3333, 0.1667, 0.4729], ["Ga", 0.5, 0.5, 0.4729], ["Ga", 0.6667, 0.8333, 0.4729], ["Ga", 0.5, 0.0, 0.4729], ["Ga", 0.6667, 0.3333, 0.4729], ["Ga", 0.8333, 0.6667, 0.4729], ["Ga", 0.8333, 0.1667, 0.4729], ["N", 0.1667, 0.6667, 0.4596], ["N", 0.3333, 1.0, 0.4596], ["N", 0.1667, 0.1667, 0.4596], ["N", 0.3333, 0.5, 0.4596], ["N", 0.5, 0.8333, 0.4596], ["N", 0.5, 0.3333, 0.4596], ["N", 0.6667, 0.6667, 0.4596], ["N", 0.8333, 1.0, 0.4596], ["N", 0.6667, 0.1667, 0.4596], ["N", 0.8333, 0.5, 0.4596], ["N", 0.0, 0.8333, 0.4596], ["N", 1.0, 0.3333, 0.4596], ["Ga", 0.1667, 0.6667, 0.4192], ["Ga", 0.3333, 1.0, 0.4192], ["Ga", 0.1667, 0.1667, 0.4192], ["Ga", 0.3333, 0.5, 0.4192], ["Ga", 0.5, 0.8333, 0.4192], ["Ga", 0.5, 0.3333, 0.4192], ["Ga", 0.6667, 0.6667, 0.4192], ["Ga", 0.8333, 1.0, 0.4192], ["Ga", 0.6667, 0.1667, 0.4192], ["Ga", 0.8333, 0.5, 0.4192], ["Ga", 0.0, 0.8333, 0.4192], ["Ga", 1.0, 0.3333, 0.4192], ["N", 0.0, 0.5, 0.4059], ["N", 0.1667, 0.8333, 0.4059], ["N", 0.0, 0.0, 0.4059], ["N", 0.1667, 0.3333, 0.4059], ["N", 0.3333, 0.6667, 0.4059], ["N", 0.3333, 0.1667, 0.4059], ["N", 0.5, 0.5, 0.4059], ["N", 0.6667, 0.8333, 0.4059], ["N", 0.5, 0.0, 0.4059], ["N", 0.6667, 0.3333, 0.4059], ["N", 0.8333, 0.6667, 0.4059], ["N", 0.8333, 0.1667, 0.4059], ["Ga", 0.0, 0.5, 0.3654], ["Ga", 0.1667, 0.8333, 0.3654], ["Ga", 0.0, 0.0, 0.3654], ["Ga", 0.1667, 0.3333, 0.3654], ["Ga", 0.3333, 0.6667, 0.3654], ["Ga", 0.3333, 0.1667, 0.3654], ["Ga", 0.5, 0.5, 0.3654], ["Ga", 0.6667, 0.8333, 0.3654], ["Ga", 0.5, 0.0, 0.3654], ["Ga", 0.6667, 0.3333, 0.3654], ["Ga", 0.8333, 0.6667, 0.3654], ["Ga", 0.8333, 0.1667, 0.3654], ["N", 0.1667, 0.6667, 0.3522], ["N", 0.3333, 1.0, 0.3522], ["N", 0.1667, 0.1667, 0.3522], ["N", 0.3333, 0.5, 0.3522], ["N", 0.5, 0.8333, 0.3522], ["N", 0.5, 0.3333, 0.3522], ["N", 0.6667, 0.6667, 0.3522], ["N", 0.8333, 1.0, 0.3522], ["N", 0.6667, 0.1667, 0.3522], ["N", 0.8333, 0.5, 0.3522], ["N", 0.0, 0.8333, 0.3522], ["N", 1.0, 0.3333, 0.3522], ["H", 0.3333, 1.0, 0.3311], ["H", 0.1667, 0.1667, 0.3311], ["H", 0.3333, 0.5, 0.3311], ["H", 0.5, 0.8333, 0.3311], ["H", 0.6667, 0.6667, 0.3311], ["H", 0.6667, 0.1667, 0.3311], ["H", 0.8333, 0.5, 0.3311], ["H", 0.0, 0.8333, 0.3311], ["H", 1.0, 0.3333, 0.3311], ["Ga", 0.0005, 0.5023, 0.9982], ["Ga", 0.1705, 0.8382, 0.0037], ["Ga", 0.9989, 0.0096, 0.0002], ["Ga", 0.168, 0.3366, 0.9995], ["Ga", 0.3321, 0.6638, 0.9974], ["Ga", 0.3347, 0.1669, 0.0028], ["Ga", 0.5037, 0.5051, 0.0059], ["Ga", 0.6677, 0.8296, 0.9997], ["Ga", 0.5034, 0.9977, 0.0025], ["Ga", 0.6659, 0.3359, 0.0012], ["Ga", 0.8412, 0.6725, 0.9984], ["Ga", 0.8318, 0.1741, 0.9974], ["N", 0.1692, 0.6682, 0.0125], ["N", 0.3391, 0.0028, 0.0151], ["N", 0.1679, 0.1696, 0.0133], ["N", 0.3333, 0.5039, 0.0144], ["N", 0.5002, 0.8279, 0.0129], ["N", 0.5007, 0.334, 0.0152], ["N", 0.6761, 0.6714, 0.0141], ["N", 0.8293, 0.0043, 0.0117], ["N", 0.6656, 0.1689, 0.0135], ["N", 0.8349, 0.5032, 0.0124], ["N", 0.0026, 0.8415, 0.0137], ["N", 0.0001, 0.3359, 0.0124], ["Ga", 0.1672, 0.6656, 0.0534], ["Ga", 0.3345, 0.0006, 0.055], ["Ga", 0.1663, 0.1673, 0.0539], ["Ga", 0.332, 0.5007, 0.0542], ["Ga", 0.4995, 0.8311, 0.0536], ["Ga", 0.5007, 0.3328, 0.055], ["Ga", 0.6696, 0.6686, 0.0543], ["Ga", 0.8326, 0.0011, 0.053], ["Ga", 0.6673, 0.1672, 0.0539], ["Ga", 0.8343, 0.5011, 0.0532], ["Ga", 0.9994, 0.8342, 0.0539], ["Ga", 0.9997, 0.3336, 0.0529], ["N", 0.0, 0.5, 0.067], ["N", 0.1667, 0.8333, 0.067], ["N", 0.0, 0.0, 0.067], ["N", 0.1667, 0.3333, 0.067], ["N", 0.3333, 0.6667, 0.067], ["N", 0.3333, 0.1667, 0.067], ["N", 0.5, 0.5, 0.067], ["N", 0.6667, 0.8333, 0.067], ["N", 0.5, 0.0, 0.067], ["N", 0.6667, 0.3333, 0.067], ["N", 0.8333, 0.6667, 0.067], ["N", 0.8333, 0.1667, 0.067], ["Ga", 0.0, 0.5, 0.1074], ["Ga", 0.1667, 0.8333, 0.1074], ["Ga", 0.0, 0.0, 0.1074], ["Ga", 0.1667, 0.3333, 0.1074], ["Ga", 0.3333, 0.6667, 0.1074], ["Ga", 0.3333, 0.1667, 0.1074], ["Ga", 0.5, 0.5, 0.1074], ["Ga", 0.6667, 0.8333, 0.1074], ["Ga", 0.5, 0.0, 0.1074], ["Ga", 0.6667, 0.3333, 0.1074], ["Ga", 0.8333, 0.6667, 0.1074], ["Ga", 0.8333, 0.1667, 0.1074], ["N", 0.1667, 0.6667, 0.1207], ["N", 0.3333, 1.0, 0.1207], ["N", 0.1667, 0.1667, 0.1207], ["N", 0.3333, 0.5, 0.1207], ["N", 0.5, 0.8333, 0.1207], ["N", 0.5, 0.3333, 0.1207], ["N", 0.6667, 0.6667, 0.1207], ["N", 0.8333, 1.0, 0.1207], ["N", 0.6667, 0.1667, 0.1207], ["N", 0.8333, 0.5, 0.1207], ["N", 0.0, 0.8333, 0.1207], ["N", 1.0, 0.3333, 0.1207], ["Ga", 0.1667, 0.6667, 0.1612], ["Ga", 0.3333, 1.0, 0.1612], ["Ga", 0.1667, 0.1667, 0.1612], ["Ga", 0.3333, 0.5, 0.1612], ["Ga", 0.5, 0.8333, 0.1612], ["Ga", 0.5, 0.3333, 0.1612], ["Ga", 0.6667, 0.6667, 0.1612], ["Ga", 0.8333, 1.0, 0.1612], ["Ga", 0.6667, 0.1667, 0.1612], ["Ga", 0.8333, 0.5, 0.1612], ["Ga", 0.0, 0.8333, 0.1612], ["Ga", 1.0, 0.3333, 0.1612], ["N", 0.0, 0.5, 0.1744], ["N", 0.1667, 0.8333, 0.1744], ["N", 0.0, 0.0, 0.1744], ["N", 0.1667, 0.3333, 0.1744], ["N", 0.3333, 0.6667, 0.1744], ["N", 0.3333, 0.1667, 0.1744], ["N", 0.5, 0.5, 0.1744], ["N", 0.6667, 0.8333, 0.1744], ["N", 0.5, 0.0, 0.1744], ["N", 0.6667, 0.3333, 0.1744], ["N", 0.8333, 0.6667, 0.1744], ["N", 0.8333, 0.1667, 0.1744], ["Ga", 0.0, 0.5, 0.2149], ["Ga", 0.1667, 0.8333, 0.2149], ["Ga", 0.0, 0.0, 0.2149], ["Ga", 0.1667, 0.3333, 0.2149], ["Ga", 0.3333, 0.6667, 0.2149], ["Ga", 0.3333, 0.1667, 0.2149], ["Ga", 0.5, 0.5, 0.2149], ["Ga", 0.6667, 0.8333, 0.2149], ["Ga", 0.5, 0.0, 0.2149], ["Ga", 0.6667, 0.3333, 0.2149], ["Ga", 0.8333, 0.6667, 0.2149], ["Ga", 0.8333, 0.1667, 0.2149], ["N", 0.1667, 0.6667, 0.2281], ["N", 0.3333, 1.0, 0.2281], ["N", 0.1667, 0.1667, 0.2281], ["N", 0.3333, 0.5, 0.2281], ["N", 0.5, 0.8333, 0.2281], ["N", 0.5, 0.3333, 0.2281], ["N", 0.6667, 0.6667, 0.2281], ["N", 0.8333, 1.0, 0.2281], ["N", 0.6667, 0.1667, 0.2281], ["N", 0.8333, 0.5, 0.2281], ["N", 0.0, 0.8333, 0.2281], ["N", 1.0, 0.3333, 0.2281], ["H", 0.3333, 1.0, 0.2492], ["H", 0.1667, 0.1667, 0.2492], ["H", 0.3333, 0.5, 0.2492], ["H", 0.5, 0.8333, 0.2492], ["H", 0.6667, 0.6667, 0.2492], ["H", 0.6667, 0.1667, 0.2492], ["H", 0.8333, 0.5, 0.2492], ["H", 0.0, 0.8333, 0.2492], ["H", 1.0, 0.3333, 0.2492], ["O", 0.6479, 0.3419, 0.9616], ["Al", 0.9701, 0.5116, 0.6864], ["Al", 0.7027, 0.5163, 0.7111], ["N", 0.1048, 0.6448, 0.667], ["O", 0.0019, 0.6632, 0.765], ["Al", 0.546, 0.5205, 0.6582], ["Al", 0.5061, 0.0165, 0.8997], ["Al", 0.1736, 0.8795, 0.9028], ["O", 0.0112, 0.9851, 0.8328], ["O", 0.5579, 0.1529, 0.6664], ["N", 0.1668, 0.5072, 0.7764], ["O", 0.9857, 0.553, 0.862], ["O", 0.841, 0.3292, 0.7676], ["Al", 0.1913, 0.4779, 0.7364], ["N", 0.3471, 0.9886, 0.9148], ["Al", 0.1547, 0.5939, 0.9385], ["O", 0.8, 0.8961, 0.8008], ["Al", 0.9138, 0.3742, 0.8436], ["Al", 0.1216, 0.3393, 0.8895], ["O", 0.3738, 0.8166, 0.8124], ["O", 0.6461, 0.0134, 0.7723], ["N", 0.3263, 0.153, 0.6245], ["Al", 0.6202, 0.999, 0.7361], ["O", 0.4778, 0.9609, 0.964], ["Al", 0.5016, 0.8249, 0.9471], ["Al", 0.8222, 0.9893, 0.7146], ["O", 0.7762, 0.6427, 0.9125], ["O", 0.9967, 0.0277, 0.7162], ["O", 0.1469, 0.2466, 0.8097], ["Al", 0.7453, 0.2793, 0.9414], ["O", 0.1608, 0.2987, 0.7465], ["O", 0.3087, 0.0021, 0.8257], ["Al", 0.0329, 0.653, 0.7297], ["N", 0.3371, 0.6511, 0.955], ["O", 0.7374, 0.9046, 0.8593], ["Al", 0.8225, 0.851, 0.8369], ["O", 0.5973, 0.4228, 0.8833], ["O", 0.9938, 0.5051, 0.6158], ["O", 0.3024, 0.9366, 0.7701], ["Al", 0.3494, 0.4821, 0.9503], ["O", 0.8221, 0.2052, 0.8246], ["Al", 0.0377, 0.8772, 0.9525], ["Al", 0.5311, 0.6613, 0.7374], ["Al", 0.3485, 0.6505, 0.7968], ["Ga", 0.3964, 0.608, 0.8606], ["O", 0.6305, 0.1883, 0.9128], ["O", 0.3598, 0.5869, 0.7265], ["O", 0.6307, 0.5818, 0.7335], ["O", 0.5076, 0.5358, 0.6182], ["O", 0.358, 0.431, 0.6589], ["O", 0.2932, 0.7058, 0.8686], ["Al", 0.3111, 0.9734, 0.7336], ["O", 0.6367, 0.8575, 0.6205], ["O", 0.2097, 0.357, 0.6165], ["O", 0.846, 0.189, 0.6179], ["N", 0.5118, 0.997, 0.8628], ["O", 0.4069, 0.3887, 0.9256], ["Ga", 0.1478, 0.1239, 0.7402], ["O", 0.5535, 0.8901, 0.9131], ["Al", 0.9887, 0.0558, 0.8002], ["O", 0.0636, 0.9381, 0.9176], ["Al", 0.1432, 0.658, 0.6317], ["O", 0.8904, 0.6015, 0.7063], ["N", 0.3211, 0.6736, 0.6207], ["Al", 0.0108, 0.0125, 0.6789], ["O", 0.8229, 0.4277, 0.9184], ["O", 0.0585, 0.7808, 0.8149], ["O", 0.0069, 0.5325, 0.9605], ["N", 0.5512, 0.6451, 0.8855], ["Al", 0.9061, 0.6026, 0.9314], ["O", 0.6386, 0.793, 0.9605], ["O", 0.0635, 0.8967, 0.6667], ["N", 0.8745, 0.7114, 0.9596], ["O", 0.1567, 0.8157, 0.6167], ["O", 0.9963, 0.0095, 0.961], ["Al", 0.669, 0.3131, 0.6818], ["Al", 0.2133, 0.3713, 0.8374], ["Al", 0.9331, 0.6326, 0.8353], ["Al", 0.1604, 0.9648, 0.6347], ["O", 0.3729, 0.1694, 0.9643], ["O", 0.8411, 0.3612, 0.6683], ["Al", 0.4128, 0.9887, 0.7997], ["Al", 0.1056, 0.3138, 0.7803], ["O", 0.5394, 0.8948, 0.665], ["Al", 0.1245, 0.6152, 0.8851], ["O", 0.4991, 0.4916, 0.9681], ["O", 0.7855, 0.133, 0.7217], ["O", 0.1431, 0.4914, 0.9079], ["N", 0.8122, 0.6861, 0.8475], ["N", 0.3407, 0.5444, 0.8252], ["Al", 0.3413, 0.867, 0.8488], ["O", 0.0251, 0.1871, 0.9068], ["O", 0.6569, 0.3039, 0.6184], ["O", 0.6123, 0.6906, 0.6667], ["O", 0.1273, 0.1674, 0.6657], ["O", 0.5042, 0.7078, 0.7753], ["O", 0.4767, 0.9947, 0.7187], ["O", 0.7986, 0.8949, 0.9164], ["Al", 0.7064, 0.6159, 0.878], ["O", 0.3008, 0.1229, 0.73], ["O", 0.8111, 0.199, 0.9612], ["O", 0.1911, 0.3558, 0.9626], ["Al", 0.1518, 0.8133, 0.682], ["Al", 0.7687, 0.1753, 0.7897], ["O", 0.3103, 0.9327, 0.6645], ["Al", 0.4896, 0.3409, 0.9523], ["O", 0.1725, 0.8618, 0.8663], ["Al", 0.6793, 0.8574, 0.6575], ["O", 0.7108, 0.3389, 0.7175], ["O", 0.8279, 0.9654, 0.6775], ["Al", 0.8472, 0.3158, 0.7311], ["N", 0.2911, 0.3889, 0.8726], ["Al", 0.1367, 0.9319, 0.8368], ["Al", 0.4657, 0.9846, 0.6814], ["O", 0.4835, 0.0029, 0.616], ["Al", 0.2519, 0.2622, 0.6426], ["O", 0.5814, 0.1362, 0.805], ["Al", 0.4732, 0.8504, 0.6304], ["O", 0.1885, 0.8876, 0.9661], ["Ga", 0.994, 0.504, 0.7816], ["N", 0.6699, 0.8602, 0.7346], ["N", 0.6255, 0.4436, 0.677], ["O", 0.7495, 0.307, 0.8612], ["Al", 0.6578, 0.8461, 0.8908], ["O", 0.0737, 0.0004, 0.774], ["Ga", 0.6432, 0.1352, 0.8415], ["Al", 0.3535, 0.0082, 0.9507], ["N", 0.0913, 0.6962, 0.9163], ["Al", 0.7527, 0.7485, 0.9387], ["Al", 0.4948, 0.1556, 0.6326], ["Al", 0.9728, 0.0357, 0.9231], ["O", 0.0297, 0.9808, 0.6169], ["Ga", 0.8423, 0.3373, 0.631], ["Al", 0.3448, 0.5221, 0.6298], ["N", 0.1686, 0.8201, 0.7192], ["O", 0.0571, 0.3556, 0.8555], ["Ga", 0.1059, 0.8481, 0.7786], ["N", 0.025, 0.4699, 0.7214], ["Al", 0.6962, 0.3425, 0.8918], ["Al", 0.6707, 0.863, 0.7753], ["O", 0.9131, 0.4861, 0.8151], ["O", 0.9328, 0.1601, 0.7806], ["Al", 0.449, 0.4421, 0.8913]]}, "structure_after_r2scan": {"lattice_angstrom": [[9.567, 5.524, 0.0], [-9.567, 5.524, 0.0], [0.0, 0.0, 48.348]], "sites_fractional": [["Ga", 0.0012, 0.4986, 0.5777], ["Ga", 0.1663, 0.8337, 0.58], ["Ga", 0.0038, 0.9991, 0.582], ["Ga", 0.1677, 0.3317, 0.5797], ["Ga", 0.3309, 0.6658, 0.5802], ["Ga", 0.329, 0.1646, 0.5836], ["Ga", 0.502, 0.5011, 0.5813], ["Ga", 0.6676, 0.8382, 0.583], ["Ga", 0.4986, 0.0018, 0.5774], ["Ga", 0.6629, 0.3283, 0.5797], ["Ga", 0.8353, 0.6681, 0.5737], ["Ga", 0.8354, 0.166, 0.581], ["N", 0.1665, 0.6672, 0.5662], ["N", 0.3305, 0.0014, 0.5666], ["N", 0.1678, 0.1663, 0.5671], ["N", 0.3358, 0.502, 0.5668], ["N", 0.5004, 0.8329, 0.5672], ["N", 0.4985, 0.3329, 0.568], ["N", 0.6682, 0.6711, 0.5681], ["N", 0.8352, 0.9983, 0.5684], ["N", 0.6684, 0.1661, 0.566], ["N", 0.8299, 0.497, 0.5668], ["N", 0.0011, 0.8318, 0.5657], ["N", 0.0023, 0.3328, 0.5663], ["Ga", 0.1675, 0.6675, 0.5263], ["Ga", 0.3326, 0.001, 0.5267], ["Ga", 0.1674, 0.1667, 0.5272], ["Ga", 0.3332, 0.5001, 0.5269], ["Ga", 0.5001, 0.8329, 0.5268], ["Ga", 0.4985, 0.3325, 0.5274], ["Ga", 0.6649, 0.6676, 0.5266], ["Ga", 0.8339, 0.9997, 0.5277], ["Ga", 0.6675, 0.1666, 0.5262], ["Ga", 0.8325, 0.4981, 0.5258], ["Ga", 0.002, 0.8352, 0.5258], ["Ga", 0.0006, 0.3323, 0.5264], ["N", 0.0, 0.5, 0.5134], ["N", 0.1667, 0.8333, 0.5134], ["N", 0.0, 0.0, 0.5134], ["N", 0.1667, 0.3333, 0.5134], ["N", 0.3333, 0.6667, 0.5134], ["N", 0.3333, 0.1667, 0.5134], ["N", 0.5, 0.5, 0.5134], ["N", 0.6667, 0.8333, 0.5134], ["N", 0.5, 0.0, 0.5134], ["N", 0.6667, 0.3333, 0.5134], ["N", 0.8333, 0.6667, 0.5134], ["N", 0.8333, 0.1667, 0.5134], ["Ga", 0.0, 0.5, 0.4729], ["Ga", 0.1667, 0.8333, 0.4729], ["Ga", 0.0, 0.0, 0.4729], ["Ga", 0.1667, 0.3333, 0.4729], ["Ga", 0.3333, 0.6667, 0.4729], ["Ga", 0.3333, 0.1667, 0.4729], ["Ga", 0.5, 0.5, 0.4729], ["Ga", 0.6667, 0.8333, 0.4729], ["Ga", 0.5, 0.0, 0.4729], ["Ga", 0.6667, 0.3333, 0.4729], ["Ga", 0.8333, 0.6667, 0.4729], ["Ga", 0.8333, 0.1667, 0.4729], ["N", 0.1667, 0.6667, 0.4596], ["N", 0.3333, 1.0, 0.4596], ["N", 0.1667, 0.1667, 0.4596], ["N", 0.3333, 0.5, 0.4596], ["N", 0.5, 0.8333, 0.4596], ["N", 0.5, 0.3333, 0.4596], ["N", 0.6667, 0.6667, 0.4596], ["N", 0.8333, 1.0, 0.4596], ["N", 0.6667, 0.1667, 0.4596], ["N", 0.8333, 0.5, 0.4596], ["N", 0.0, 0.8333, 0.4596], ["N", 1.0, 0.3333, 0.4596], ["Ga", 0.1667, 0.6667, 0.4192], ["Ga", 0.3333, 1.0, 0.4192], ["Ga", 0.1667, 0.1667, 0.4192], ["Ga", 0.3333, 0.5, 0.4192], ["Ga", 0.5, 0.8333, 0.4192], ["Ga", 0.5, 0.3333, 0.4192], ["Ga", 0.6667, 0.6667, 0.4192], ["Ga", 0.8333, 1.0, 0.4192], ["Ga", 0.6667, 0.1667, 0.4192], ["Ga", 0.8333, 0.5, 0.4192], ["Ga", 0.0, 0.8333, 0.4192], ["Ga", 1.0, 0.3333, 0.4192], ["N", 0.0, 0.5, 0.4059], ["N", 0.1667, 0.8333, 0.4059], ["N", 0.0, 0.0, 0.4059], ["N", 0.1667, 0.3333, 0.4059], ["N", 0.3333, 0.6667, 0.4059], ["N", 0.3333, 0.1667, 0.4059], ["N", 0.5, 0.5, 0.4059], ["N", 0.6667, 0.8333, 0.4059], ["N", 0.5, 0.0, 0.4059], ["N", 0.6667, 0.3333, 0.4059], ["N", 0.8333, 0.6667, 0.4059], ["N", 0.8333, 0.1667, 0.4059], ["Ga", 0.0, 0.5, 0.3654], ["Ga", 0.1667, 0.8333, 0.3654], ["Ga", 0.0, 0.0, 0.3654], ["Ga", 0.1667, 0.3333, 0.3654], ["Ga", 0.3333, 0.6667, 0.3654], ["Ga", 0.3333, 0.1667, 0.3654], ["Ga", 0.5, 0.5, 0.3654], ["Ga", 0.6667, 0.8333, 0.3654], ["Ga", 0.5, 0.0, 0.3654], ["Ga", 0.6667, 0.3333, 0.3654], ["Ga", 0.8333, 0.6667, 0.3654], ["Ga", 0.8333, 0.1667, 0.3654], ["N", 0.1667, 0.6667, 0.3522], ["N", 0.3333, 1.0, 0.3522], ["N", 0.1667, 0.1667, 0.3522], ["N", 0.3333, 0.5, 0.3522], ["N", 0.5, 0.8333, 0.3522], ["N", 0.5, 0.3333, 0.3522], ["N", 0.6667, 0.6667, 0.3522], ["N", 0.8333, 1.0, 0.3522], ["N", 0.6667, 0.1667, 0.3522], ["N", 0.8333, 0.5, 0.3522], ["N", 0.0, 0.8333, 0.3522], ["N", 1.0, 0.3333, 0.3522], ["H", 0.3333, 1.0, 0.3311], ["H", 0.1667, 0.1667, 0.3311], ["H", 0.3333, 0.5, 0.3311], ["H", 0.5, 0.8333, 0.3311], ["H", 0.6667, 0.6667, 0.3311], ["H", 0.6667, 0.1667, 0.3311], ["H", 0.8333, 0.5, 0.3311], ["H", 0.0, 0.8333, 0.3311], ["H", 1.0, 0.3333, 0.3311], ["Ga", 0.9987, 0.4997, 0.9983], ["Ga", 0.1682, 0.8361, 0.0035], ["Ga", 0.9967, 0.0061, 0.9996], ["Ga", 0.166, 0.3338, 0.9995], ["Ga", 0.3294, 0.6606, 0.9971], ["Ga", 0.3331, 0.1645, 0.0025], ["Ga", 0.5016, 0.5028, 0.0053], ["Ga", 0.6653, 0.8272, 0.9993], ["Ga", 0.501, 0.9952, 0.0021], ["Ga", 0.664, 0.3335, 0.0009], ["Ga", 0.8386, 0.6692, 0.9982], ["Ga", 0.8297, 0.1714, 0.9974], ["N", 0.1676, 0.6665, 0.0125], ["N", 0.3372, 0.0006, 0.0151], ["N", 0.166, 0.1664, 0.0132], ["N", 0.3318, 0.5017, 0.0144], ["N", 0.4983, 0.8257, 0.0128], ["N", 0.4992, 0.3322, 0.015], ["N", 0.6738, 0.6689, 0.0139], ["N", 0.8278, 0.0018, 0.0116], ["N", 0.6633, 0.1666, 0.0135], ["N", 0.833, 0.5004, 0.0125], ["N", 0.0001, 0.8386, 0.0137], ["N", 0.9982, 0.3332, 0.0125], ["Ga", 0.1672, 0.6656, 0.0532], ["Ga", 0.3343, 0.0003, 0.0548], ["Ga", 0.1661, 0.1668, 0.0536], ["Ga", 0.3318, 0.5005, 0.054], ["Ga", 0.4992, 0.8309, 0.0533], ["Ga", 0.5004, 0.3326, 0.0548], ["Ga", 0.6693, 0.6684, 0.054], ["Ga", 0.8323, 0.0007, 0.0528], ["Ga", 0.6668, 0.1669, 0.0536], ["Ga", 0.8339, 0.5007, 0.0531], ["Ga", 0.9991, 0.834, 0.0537], ["Ga", 0.9994, 0.3333, 0.0528], ["N", 0.0, 0.5, 0.067], ["N", 0.1667, 0.8333, 0.067], ["N", 0.0, 0.0, 0.067], ["N", 0.1667, 0.3333, 0.067], ["N", 0.3333, 0.6667, 0.067], ["N", 0.3333, 0.1667, 0.067], ["N", 0.5, 0.5, 0.067], ["N", 0.6667, 0.8333, 0.067], ["N", 0.5, 0.0, 0.067], ["N", 0.6667, 0.3333, 0.067], ["N", 0.8333, 0.6667, 0.067], ["N", 0.8333, 0.1667, 0.067], ["Ga", 0.0, 0.5, 0.1074], ["Ga", 0.1667, 0.8333, 0.1074], ["Ga", 0.0, 0.0, 0.1074], ["Ga", 0.1667, 0.3333, 0.1074], ["Ga", 0.3333, 0.6667, 0.1074], ["Ga", 0.3333, 0.1667, 0.1074], ["Ga", 0.5, 0.5, 0.1074], ["Ga", 0.6667, 0.8333, 0.1074], ["Ga", 0.5, 0.0, 0.1074], ["Ga", 0.6667, 0.3333, 0.1074], ["Ga", 0.8333, 0.6667, 0.1074], ["Ga", 0.8333, 0.1667, 0.1074], ["N", 0.1667, 0.6667, 0.1207], ["N", 0.3333, 1.0, 0.1207], ["N", 0.1667, 0.1667, 0.1207], ["N", 0.3333, 0.5, 0.1207], ["N", 0.5, 0.8333, 0.1207], ["N", 0.5, 0.3333, 0.1207], ["N", 0.6667, 0.6667, 0.1207], ["N", 0.8333, 1.0, 0.1207], ["N", 0.6667, 0.1667, 0.1207], ["N", 0.8333, 0.5, 0.1207], ["N", 0.0, 0.8333, 0.1207], ["N", 1.0, 0.3333, 0.1207], ["Ga", 0.1667, 0.6667, 0.1612], ["Ga", 0.3333, 1.0, 0.1612], ["Ga", 0.1667, 0.1667, 0.1612], ["Ga", 0.3333, 0.5, 0.1612], ["Ga", 0.5, 0.8333, 0.1612], ["Ga", 0.5, 0.3333, 0.1612], ["Ga", 0.6667, 0.6667, 0.1612], ["Ga", 0.8333, 1.0, 0.1612], ["Ga", 0.6667, 0.1667, 0.1612], ["Ga", 0.8333, 0.5, 0.1612], ["Ga", 0.0, 0.8333, 0.1612], ["Ga", 1.0, 0.3333, 0.1612], ["N", 0.0, 0.5, 0.1744], ["N", 0.1667, 0.8333, 0.1744], ["N", 0.0, 0.0, 0.1744], ["N", 0.1667, 0.3333, 0.1744], ["N", 0.3333, 0.6667, 0.1744], ["N", 0.3333, 0.1667, 0.1744], ["N", 0.5, 0.5, 0.1744], ["N", 0.6667, 0.8333, 0.1744], ["N", 0.5, 0.0, 0.1744], ["N", 0.6667, 0.3333, 0.1744], ["N", 0.8333, 0.6667, 0.1744], ["N", 0.8333, 0.1667, 0.1744], ["Ga", 0.0, 0.5, 0.2149], ["Ga", 0.1667, 0.8333, 0.2149], ["Ga", 0.0, 0.0, 0.2149], ["Ga", 0.1667, 0.3333, 0.2149], ["Ga", 0.3333, 0.6667, 0.2149], ["Ga", 0.3333, 0.1667, 0.2149], ["Ga", 0.5, 0.5, 0.2149], ["Ga", 0.6667, 0.8333, 0.2149], ["Ga", 0.5, 0.0, 0.2149], ["Ga", 0.6667, 0.3333, 0.2149], ["Ga", 0.8333, 0.6667, 0.2149], ["Ga", 0.8333, 0.1667, 0.2149], ["N", 0.1667, 0.6667, 0.2281], ["N", 0.3333, 1.0, 0.2281], ["N", 0.1667, 0.1667, 0.2281], ["N", 0.3333, 0.5, 0.2281], ["N", 0.5, 0.8333, 0.2281], ["N", 0.5, 0.3333, 0.2281], ["N", 0.6667, 0.6667, 0.2281], ["N", 0.8333, 1.0, 0.2281], ["N", 0.6667, 0.1667, 0.2281], ["N", 0.8333, 0.5, 0.2281], ["N", 0.0, 0.8333, 0.2281], ["N", 1.0, 0.3333, 0.2281], ["H", 0.3333, 1.0, 0.2492], ["H", 0.1667, 0.1667, 0.2492], ["H", 0.3333, 0.5, 0.2492], ["H", 0.5, 0.8333, 0.2492], ["H", 0.6667, 0.6667, 0.2492], ["H", 0.6667, 0.1667, 0.2492], ["H", 0.8333, 0.5, 0.2492], ["H", 0.0, 0.8333, 0.2492], ["H", 1.0, 0.3333, 0.2492], ["O", 0.6436, 0.337, 0.9616], ["Al", 0.9716, 0.5005, 0.6867], ["Al", 0.7017, 0.5065, 0.7107], ["N", 0.1091, 0.6337, 0.6676], ["O", 0.995, 0.6493, 0.7652], ["Al", 0.5424, 0.5119, 0.6593], ["Al", 0.4975, 0.0061, 0.8994], ["Al", 0.1651, 0.8695, 0.9022], ["O", 0.0045, 0.9724, 0.8325], ["O", 0.5551, 0.1453, 0.6661], ["N", 0.1602, 0.494, 0.7766], ["O", 0.973, 0.5398, 0.8626], ["O", 0.8322, 0.3163, 0.7677], ["Al", 0.1868, 0.4662, 0.7369], ["N", 0.3383, 0.979, 0.9144], ["Al", 0.1464, 0.5842, 0.9381], ["O", 0.7932, 0.8848, 0.8006], ["Al", 0.9052, 0.3616, 0.8436], ["Al", 0.1135, 0.3296, 0.8892], ["O", 0.3675, 0.8032, 0.8123], ["O", 0.6397, 0.0013, 0.7716], ["N", 0.3355, 0.1542, 0.6234], ["Al", 0.6144, 0.9874, 0.7356], ["O", 0.4699, 0.953, 0.9641], ["Al", 0.4942, 0.8173, 0.9468], ["Al", 0.8193, 0.9817, 0.7146], ["O", 0.7689, 0.6338, 0.9124], ["O", 0.9951, 0.0224, 0.7156], ["O", 0.1391, 0.2325, 0.8098], ["Al", 0.7379, 0.2708, 0.9411], ["O", 0.1575, 0.2868, 0.7468], ["O", 0.3022, 0.9888, 0.8258], ["Al", 0.0287, 0.6401, 0.7302], ["N", 0.3304, 0.6433, 0.955], ["O", 0.7326, 0.8944, 0.8593], ["Al", 0.8157, 0.8395, 0.8366], ["O", 0.5907, 0.413, 0.8832], ["O", 0.995, 0.5035, 0.6158], ["O", 0.2963, 0.9259, 0.7701], ["Al", 0.3436, 0.4746, 0.9495], ["O", 0.8167, 0.1929, 0.8245], ["Al", 0.0308, 0.8686, 0.9518], ["Al", 0.5261, 0.6501, 0.737], ["Al", 0.3436, 0.6371, 0.7967], ["Ga", 0.3861, 0.5949, 0.8604], ["O", 0.6204, 0.1786, 0.9132], ["O", 0.3541, 0.575, 0.7262], ["O", 0.6244, 0.5693, 0.7323], ["O", 0.5034, 0.5275, 0.6187], ["O", 0.3533, 0.4189, 0.6595], ["O", 0.2833, 0.6929, 0.8684], ["Al", 0.306, 0.962, 0.7338], ["O", 0.6367, 0.8527, 0.6208], ["O", 0.2074, 0.3489, 0.6172], ["O", 0.8495, 0.1875, 0.6179], ["N", 0.5047, 0.9821, 0.8629], ["O", 0.4001, 0.3793, 0.9254], ["Ga", 0.1453, 0.1128, 0.7407], ["O", 0.5453, 0.8806, 0.9131], ["Al", 0.9818, 0.0438, 0.8], ["O", 0.0545, 0.9282, 0.9171], ["Al", 0.1439, 0.6553, 0.6322], ["O", 0.8899, 0.591, 0.7061], ["N", 0.3206, 0.6678, 0.6207], ["Al", 0.0043, 0.9908, 0.6793], ["O", 0.8156, 0.4182, 0.9182], ["O", 0.0519, 0.7678, 0.8147], ["O", 0.0021, 0.5229, 0.9609], ["N", 0.5423, 0.6341, 0.8858], ["Al", 0.8974, 0.5943, 0.9303], ["O", 0.6316, 0.7855, 0.9607], ["O", 0.0371, 0.8615, 0.6669], ["N", 0.8677, 0.7032, 0.9594], ["O", 0.1598, 0.8146, 0.6179], ["O", 0.9886, 0.0001, 0.9608], ["Al", 0.6687, 0.305, 0.6815], ["Al", 0.2067, 0.3588, 0.8371], ["Al", 0.9248, 0.6203, 0.8353], ["Al", 0.1614, 0.9667, 0.6385], ["O", 0.3706, 0.1642, 0.9643], ["O", 0.841, 0.3519, 0.6683], ["Al", 0.4065, 0.9755, 0.7997], ["Al", 0.0996, 0.301, 0.7804], ["O", 0.5306, 0.8878, 0.6648], ["Al", 0.1155, 0.6049, 0.8847], ["O", 0.4937, 0.4848, 0.9677], ["O", 0.7801, 0.1228, 0.7213], ["O", 0.1361, 0.4824, 0.9078], ["N", 0.805, 0.6751, 0.8475], ["N", 0.3364, 0.5307, 0.8249], ["Al", 0.3345, 0.8541, 0.8485], ["O", 0.0155, 0.1784, 0.9069], ["O", 0.6612, 0.3008, 0.618], ["O", 0.5984, 0.6811, 0.6667], ["O", 0.1454, 0.1236, 0.6629], ["O", 0.4995, 0.6958, 0.7747], ["O", 0.4714, 0.9849, 0.7182], ["O", 0.7889, 0.8852, 0.9163], ["Al", 0.6984, 0.6066, 0.8777], ["O", 0.2969, 0.1119, 0.7293], ["O", 0.8019, 0.1897, 0.9613], ["O", 0.1881, 0.3485, 0.9628], ["Al", 0.1409, 0.7978, 0.6826], ["Al", 0.7608, 0.1622, 0.7897], ["O", 0.2966, 0.9334, 0.6655], ["Al", 0.4855, 0.335, 0.9516], ["O", 0.1637, 0.8479, 0.8661], ["Al", 0.6718, 0.8495, 0.6584], ["O", 0.7072, 0.3303, 0.7172], ["O", 0.8253, 0.9569, 0.6772], ["Al", 0.8414, 0.305, 0.7314], ["N", 0.2825, 0.3764, 0.8726], ["Al", 0.1296, 0.9191, 0.8365], ["Al", 0.4552, 0.9779, 0.6812], ["O", 0.485, 0.9988, 0.6159], ["Al", 0.2579, 0.2541, 0.6419], ["O", 0.5756, 0.1209, 0.8052], ["Al", 0.473, 0.8449, 0.63], ["O", 0.1826, 0.8844, 0.9662], ["Ga", 0.9866, 0.49, 0.7817], ["N", 0.6656, 0.8496, 0.7338], ["N", 0.6286, 0.4376, 0.6761], ["O", 0.7412, 0.2915, 0.8615], ["Al", 0.6475, 0.8357, 0.8901], ["O", 0.0671, 0.988, 0.7736], ["Ga", 0.6373, 0.1194, 0.8416], ["Al", 0.3472, 0.0019, 0.9501], ["N", 0.0833, 0.6868, 0.9163], ["Al", 0.744, 0.739, 0.9382], ["Al", 0.4997, 0.1543, 0.6321], ["Al", 0.9632, 0.0253, 0.9225], ["O", 0.0345, 0.976, 0.6168], ["Ga", 0.8452, 0.3358, 0.631], ["Al", 0.3423, 0.5154, 0.6308], ["N", 0.1639, 0.8074, 0.7197], ["O", 0.0503, 0.346, 0.8553], ["Ga", 0.0994, 0.8347, 0.7784], ["N", 0.0205, 0.4574, 0.7218], ["Al", 0.6884, 0.3315, 0.8914], ["Al", 0.665, 0.8515, 0.7747], ["O", 0.9068, 0.4742, 0.8154], ["O", 0.926, 0.1482, 0.7804], ["Al", 0.4411, 0.4303, 0.8908]]}, "definitions": "The barrier for holes is the channel's valence edge less the insulator's, and that for electrons is the insulator's conduction edge less the channel's. By our own rule, the glass's valence edge passes over one filled level for every 20 anions, which in oxides usually puts it 0.2 to 0.7 eV under the highest, and with nitrogen can put it further. Its conduction edge passes over up to as many empty levels that are spread over fewer than ten atoms.", "run_times": ["r²SCAN and HSE06 on the channel's crystal (4 atoms): 11 s on 16 vCPUs (Intel Xeon).", "melt, quench and vibrations of the glass with PET-MAD, 6 runs (123 atoms): 2,858 to 3,251 s each on 4 vCPUs (AMD EPYC).", "r²SCAN relaxation of the glass in the DFT code, 6 runs (123 atoms): 129 to 983 s each on 16 vCPUs (Intel Xeon).", "levels of the glass in the DFT code, once with HSE06 and twice with dielectric-dependent PBE0, 6 runs (123 atoms): 217 to 362 s each on 16 vCPUs (Intel Xeon).", "melt and quench of the insulator on the channel with PET-MAD, 10 runs (311 atoms): 717 to 1,972 s each on 16 vCPUs (AMD EPYC, Intel Xeon).", "r²SCAN relaxation of the stack in the DFT code, 10 runs (401 atoms): 360 to 924 s each on 16 vCPUs (Intel Xeon)."]}